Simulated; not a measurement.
{"formula": "C17H16N2", "space_group": "P-1", "property": "point defect", "of": {"defect": "O on N's site", "site": ["N", "2i", 0.1676, 0.8679, 0.1912]}, "method": {"name": "r²SCAN+rVV10 supercell at one k-point, searched from several starting structures in PBEsol, corrected for its size, and set against HSE06's band edges", "program": "VASP 6.6.1, with our DFT code for the band edges and the permittivity, our DFT code for the search for higher spins, and pydefect 0.10.1 for the correction"}, "notes": ["Charges from +1 to −1 were calculated, in a supercell of 140 atoms whose images lie 10.4 Å apart. There, at one mean-value k-point, away from Γ, VASP relaxed twelve defect structures with PBEsol, and then, with r²SCAN+rVV10, the best at each charge that the defect held. A relaxation stops, often at its first step in the second functional, once it is predicted to gain under 4 meV more in the first or 8 meV in the second, and that gain is counted. One that runs out of steps may have up to 50 meV left. The size correction (after Kumagai and Oba) uses a static permittivity of 2.7 to 3.6 by axis. Of two sites it is on the one that is lowest at a charge of +1, by 0.59 eV in PBEsol. Its other charges were started only there, and on another site its levels may differ.", "The remaining notes are on the crystal's structure and ground state.", "In a crystal of molecules, the gap in r²SCAN+rVV10 was typically 35 to 45% narrower than by G₀W₀ in our tests."], "caution": "Some of these results are doubtful; see the notes after them.", "structure": {"cell": {"a": 7.842, "b": 8.358, "c": 9.931, "alpha": 82.32, "beta": 89.11, "gamma": 79.53}, "sites": [["C", "2i", 0.0334, 0.3086, 0.4294], ["C", "2i", 0.0175, 0.754, 0.6836], ["C", "2i", 0.0449, 0.7225, 0.4459], ["C", "2i", 0.1475, 0.848, 0.6713], ["C", "2i", 0.1803, 0.2139, 0.9666], ["C", "2i", 0.1766, 0.8158, 0.4332], ["C", "2i", 0.1972, 0.3761, 0.9703], ["C", "2i", 0.2272, 0.8778, 0.5472], ["C", "2i", 0.2529, 0.9122, 0.0635], ["C", "2i", 0.2574, 0.8536, 0.3002], ["C", "2i", 0.2729, 0.0882, 0.0575], ["C", "2i", 0.3091, 0.4137, 0.0644], ["C", "2i", 0.3867, 0.1259, 0.152], ["C", "2i", 0.4061, 0.289, 0.1527], ["C", "2i", 0.4272, 0.2543, 0.6216], ["C", "2i", 0.4419, 0.8776, 0.3005], ["C", "2i", 0.4367, 0.4236, 0.6601], ["H", "2i", 0.0059, 0.6752, 0.357], ["H", "2i", 0.0454, 0.269, 0.2197], ["H", "2i", 0.0929, 0.1842, 0.8936], ["H", "2i", 0.1351, 0.3816, 0.42], ["H", "2i", 0.1238, 0.4732, 0.8994], ["H", "2i", 0.1869, 0.9009, 0.7569], ["H", "2i", 0.1715, 0.8971, 0.9796], ["H", "2i", 0.3268, 0.9532, 0.5389], ["H", "2i", 0.3223, 0.5402, 0.0673], ["H", "2i", 0.2998, 0.2226, 0.6435], ["H", "2i", 0.3355, 0.5173, 0.6078], ["H", "2i", 0.3805, 0.8334, 0.0564], ["H", "2i", 0.4188, 0.4244, 0.7693], ["H", "2i", 0.4379, 0.542, 0.3667], ["H", "2i", 0.4488, 0.2552, 0.5122], ["H", "2i", 0.4976, 0.3145, 0.2241], ["N", "2i", 0.1676, 0.8679, 0.1912], ["N", "2i", 0.4936, 0.0045, 0.2375]], "relaxed_in": "r²SCAN+rVV10", "starting_structure": "a measured one from the Crystallography Open Database"}, "values": {"host_band_gap_eV": 3.58, "stable_charges": null, "transition_levels": [{"charges": "+1/0", "above_valence_band_eV": null, "below_conduction_band_eV": null}, {"charges": "0/-1", "above_valence_band_eV": 3.33, "below_conduction_band_eV": 0.25}], "formation_energy_with_fermi_level_at_valence_band_top_eV": {"+1": null, "0": 0.98, "-1": 4.3}, "formation_energy_with_fermi_level_in_mid_gap_eV": 0.98, "growth_for_these_energies": {"chemical_potentials_from_elements_at_0_K_eV": {"O": -2.62, "N": -0.49}, "in_equilibrium_with": ["the phases into which the crystal would decompose, in its place", "elemental C", "solid CH₄ from the Materials Project", "solid NH₃ from the Materials Project", "solid NH₃·H₂O"]}, "unpaired_electrons": {"+1": 0, "0": 1, "-1": 0}}, "ground_state": {"method": "r²SCAN+rVV10", "program": "our DFT code", "energy_above_hull_meV_per_atom": 181, "magnetic_order": "none"}, "notes_on_the_results": {"notes": ["Aligned by the mean electrostatic potential, HSE06's valence-band top lies 0.50 eV below r²SCAN+rVV10's, and its conduction-band bottom 0.46 eV above r²SCAN+rVV10's, whose gap is 2.62 eV with the supercell's settings. Unless it is said below, a deep level stays put while those edges move, so its depth changes by that edge's shift.", "At a charge of +1, it has 2 C at 1.30 to 1.49 Å, where N had 2 C at 1.28 to 1.46 Å. At a charge of 0, with one unpaired electron and 39% of the atoms' spin on one C and one N, it has 2 C at 1.36 to 1.45 Å, where N had 2 C at 1.28 to 1.46 Å. At a charge of −1, it has 2 C at 1.41 to 1.44 Å, where N had 2 C at 1.28 to 1.46 Å, and lies 0.3 Å off the site.", "By these energies the crystal can't form from H₂ and N₂ at 1000 K and 1 bar (−0.71 eV for H and −1.03 eV for N), so, of the growths that its competing phases allow, the one that needs the least of those gases is taken, whether or not it is the best. These energies put the crystal 181 meV per atom above its competing phases of other formulas, so it is taken as level with them, which narrows the chemical potentials' range or fixes them.", "Where a closed shell's last filled and first empty orbitals lay close in energy and were at least partly localised, our DFT code relaxed it in r²SCAN+rVV10 both without spin and as a triplet. For the charge of −1, where they lay 0.13 eV apart, the triplet puts an electron into the conduction band, and so isn't counted as a state of the defect; its total energy is 0.33 eV higher than the closed shell's. No state with opposed spins and no net moment was sought.", "The following capture's numbers are only for information, and aren't settled, since the energy of one of its two charges isn't. At a charge of +1 the defect can capture an electron from the conduction-band bottom, which frees 2.66 eV. The atoms then move, by 3.2 amu^½ Å in mass-weighted distance, and give 0.26 eV to phonons, so the emission peaks at 2.41 eV. Of that relaxation, 0.03 eV is the correction for the cell's size, mostly for the ions' polarisation beyond it. The motion and its forces are only those within the cell. By the forces that set off that motion, the phonons' mean energy is 128 meV. That makes the band 0.43 eV wide at half its height in the cold, and 0.43 eV at 300 K. The classical barrier to capture and the Huang–Rhys factor are too sensitive to the small forces that were left on the initial structure to be given. Any error in HSE06's gap passes into these energies. Stiff modes rule the phonons' mean energy, and far softer ones the atoms' motion, so a Huang–Rhys factor made from that energy couldn't be trusted. The electron is taken from its band's edge, though by this method it first traps itself in this crystal, by perhaps 0.16 eV, which would lower the zero-phonon line by as much. In our tests in GaN, this method's emission peaks were 0.15 to 0.9 eV too low.", "This method gives each carrier all of its band edge's move from r²SCAN to HSE06, or none of it, though a carrier may really take a part. Carriers that several atoms near the defect share are given none, which may leave the calculated state too low at a charge of +1. So the energy at a charge of +1 turns on that, and isn't settled. That leaves the list of stable charges and the level (+1/0) unsettled.", "These numbers aren't settled, and are only for information. The charges that came out stable are +1, 0 and −1. With the Fermi level at the valence-band top, the formation energy came out at 0.06 eV at a charge of +1. Counted from the valence-band top, the runs put the level (+1/0) at 0.92 eV.", "No growth is in equilibrium with so unstable a crystal. Its own atoms' chemical potentials are on average 0.18 eV higher than those that are used, and one element's may be many times that, which would shift the formation energies, but not the levels.", "The level (0/−1) lies inside r²SCAN's own conduction band, and would leave the gap if it moved with that edge to HSE06's. By this method, the last electron at a charge of −1 is bound hardly more deeply, if at all, than one that traps itself in the perfect crystal, which gains perhaps 0.16 eV with its self-interaction avoided. So it may belong or pass to the host, and that charge may not be stable. Only the nearest neighbours are listed, so longer bonds may be left out. HSE06 often makes so wide a gap too narrow, by a few tenths of an eV or, in the widest, by over 2 eV, so levels may lie further from one edge or both than is given, and one just inside the true gap may be missed. The edges' error also passes into the formation energies of charged states, and of those with a shallow or localised carrier.", "The remaining notes are on the crystal's structure and ground state.", "Its volume ends 7% smaller than in the measured structure from which it began. The calculation leaves out thermal and zero-point expansion."], "on_the_method": {"known_error": "Twenty donors' levels were 0.15 eV from measured ones on average, but the seven deeper than 0.1 eV were 0.4 off and the worst 1.4; formation energies were 0.5 eV off for Schottky and Frenkel pairs, nearly all in halides, and a like calculation of neutral oxygen vacancies was 0.8 eV off."}}, "run_times": {"this_property": ["Our DFT code, r²SCAN single point, 2 runs (70 atoms): 6 s (18 k-points) and 14 s (64 k-points) on 16 vCPUs (AMD EPYC).", "Our DFT code, r²SCAN single point with band energies, 3 runs (70 atoms): from 12 s (18 k-points, bands at 44 k-points) to 29 s (40 k-points, bands at 4 k-points) on 16 vCPUs, summing to 58 s.", "Our DFT code, HSE06 single point with band energies (70 atoms, 18 k-points, bands at 2 k-points): 5.7 min on 32 vCPUs (Intel Xeon).", "Our DFT code, r²SCAN DFPT Γ-point phonons, permittivity and Born charges with their ground state (70 atoms, 32 k-points, further k-points of its own for the field's response): 5.3 min on 16 vCPUs (Intel Xeon).", "pydefect, finite-size charge corrections, 13 runs: 2 to 3 s each on 4 vCPUs, summing to 30 s.", "Our DFT code, r²SCAN+rVV10 relaxation of a supercell's atoms, to compare its spins, 2 runs (140 atoms, 1 k-point): 2.8 min (3 steps) and 13 min (spin-polarised, 8 steps) on 4 vCPUs (Intel Xeon).", "Its runs, timed or not, include those on the perfect crystal, and any on an element, but not those behind its hull of competing phases."]}}